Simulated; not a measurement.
{"material": "amorphous Ta₅₈Hf₂₄Nb₁₈ oxide", "family": "optical oxide films and glasses", "design": {"base": "Ta", "second": "Hf", "second_percent": 24, "third": "Nb", "third_percent": 18, "fourth": null, "fourth_percent": 0}, "nominal_atomic_percent": {"Hf": 7.1, "Nb": 5.33, "O": 70.41, "Ta": 17.16}, "method": "One cell of this glass, which learned potentials quenched from the melt and DFT then relaxed. One cell's values scatter about the glass's. Springs kept the hot anions from pairing. So fast a quench leaves more disorder than a real glass has, and the composition may really crystallise or unmix. VASP then calculated the cells in r²SCAN+rVV10 at one k-point, without spin. A cell counts as relaxed if no force is over 0.15 eV/Å. A learned potential proposes how the ions follow a strain or a field, and directions in which it slides are pinned. That can leave one cell's modulus a fifth too high. The moduli are Voigt's averages, an upper bound. Neighbours are counted within 1.32 times the cation's usual distance to its three nearest anions, and their means are over the cations. The mean bond length averages each kind of bond's median. The formation energy is from the elements' crystals and molecules, whose runs had their own cutoff and k-meshes, with no correction. The electrons' responses are plain r²SCAN's. The spectrum is of independent electrons on a finer mesh, with the empty bands raised by HSE06's shift. Tauc's line is fitted where α is 30,000 to 200,000 per cm, and no gap is given where it ends well below the cells' lowest transitions. The index is at 633 nm, from ε∞ in a finite field, with that spectrum's dispersion.", "check_against_measurements": {"summary": "Against measurements on dense films and bulk glasses of oxides and oxynitrides, this method's mean error, and its root-mean-square error in a change, were: density 1% low and 5% (45 cases); Young's modulus 18% low and 21% (29 cases); index 1% high and 3% (34 cases); dielectric constant κ 3% low and 37% (76 cases); Tauc gap 13% low and 23% (31 cases, and 1 with no value). Over amorphous materials of all sorts, they were 1% high and 2% for 50 bond lengths, and 1% high and 13% for 53 coordination numbers. No formation energy or thermal conductivity was compared.", "properties": {"density": {"bar": "met", "least_change_taken_as_resolved": "12%"}, "Young's modulus": {"bar": "missed, with an error in a change of 21% (23% among films), against a bar of 11% and 64% for predicting no change", "least_change_taken_as_resolved": "26%"}, "refractive index": {"bar": "missed, with an error in a change of 4.1% among films, against a bar of 3.5% and 19% for predicting no change", "least_change_taken_as_resolved": "7%"}, "dielectric constant κ": {"bar": "missed, with an error in a change of 37% (45% among films), against a bar of 15% and 90% for predicting no change", "least_change_taken_as_resolved": "57%"}, "Tauc gap": {"bar": "missed, with an error in a change of 23%, against a bar of 9% and 39% for predicting no change", "least_change_taken_as_resolved": "26%"}, "mean bond length": {"bar": "missed, with an error in a change of 2.7% among films, against a bar of 2% and 22% for predicting no change", "least_change_taken_as_resolved": "4%"}, "mean coordination number": {"bar": "missed, with an error in a change of 13% (15% among films), against a bar of 10% and 69% for predicting no change", "least_change_taken_as_resolved": "17%"}}}, "atoms_in_the_cell": {"Hf": 7, "Nb": 5, "O": 69, "Ta": 17}, "density_g_per_cm3": 7.342, "youngs_modulus_gpa": 94.456, "mean_coordination": 5.69, "mean_bond_length_angstrom": 1.988, "formation_energy_ev_per_atom": -3.148, "static_dielectric_constant": 16.573, "refractive_index": 2.097, "tauc_gap_ev": 4.517, "bulk_modulus_gpa": 64.022, "shear_modulus_gpa": 37.659, "electronic_dielectric_constant": 4.221, "hse06_gap_between_levels_at_gamma_ev": 4.485, "failures": [], "structure_from_the_learned_potential": {"cubic_cell_side_angstrom": 11.074, "positions_angstrom": {"Hf": [[0.215, 2.394, 0.883], [0.609, 2.373, 4.271], [1.246, 7.476, 8.08], [1.425, 0.675, 7.465], [9.739, 4.921, 2.386], [5.87, 10.493, 1.26], [6.449, 3.137, 1.734]], "Nb": [[4.85, 3.747, 4.309], [5.092, 8.05, 9.582], [8.722, 1.246, 3.115], [6.743, 7.132, 2.639], [8.64, 7.333, 8.935]], "O": [[5.921, 4.037, 8.591], [5.286, 2.978, 5.947], [4.797, 2.388, 3.008], [9.233, 9.958, 5.816], [9.283, 10.583, 2.416], [4.797, 3.786, 0.599], [2.015, 10.538, 2.484], [7.877, 2.336, 9.001], [0.969, 4.069, 5.243], [10.323, 8.188, 8.988], [0.559, 0.241, 0.348], [1.397, 2.679, 7.511], [4.931, 8.889, 0.086], [10.84, 6.341, 1.396], [2.5, 1.684, 4.103], [0.281, 3.601, 2.624], [1.116, 9.521, 7.329], [7.444, 4.511, 6.433], [6.835, 0.027, 10.6], [9.977, 5.605, 4.289], [0.498, 5.53, 7.414], [4.068, 2.325, 9.571], [2.932, 4.612, 9.068], [10.782, 0.297, 8.665], [1.499, 8.593, 9.924], [10.32, 3.668, 8.885], [1.372, 2.781, 10.281], [4.769, 10.719, 2.948], [7.126, 7.1, 4.519], [6.965, 1.186, 1.842], [2.309, 2.001, 1.339], [8.483, 3.16, 2.468], [1.435, 6.509, 3.778], [9.445, 1.812, 10.905], [8.701, 5.645, 9.612], [0.107, 8.886, 0.865], [7.06, 8.09, 9.593], [6.858, 8.855, 2.033], [5.058, 6.52, 2.191], [3.352, 4.719, 3.628], [3.361, 7.55, 8.288], [3.318, 0.688, 6.869], [11.005, 1.172, 2.56], [7.318, 3.906, 0.117], [0.213, 9.296, 3.858], [5.715, 7.325, 7.334], [3.797, 9.201, 6.177], [0.561, 0.384, 5.651], [8.187, 10.693, 8.105], [4.83, 9.813, 8.7], [4.151, 0.499, 0.659], [6.057, 1.01, 7.358], [6.277, 10.0, 6.001], [10.992, 7.665, 6.141], [9.725, 2.009, 4.492], [8.069, 6.098, 1.925], [2.146, 0.113, 9.405], [8.322, 7.07, 7.147], [8.199, 1.933, 6.493], [4.952, 6.22, 10.107], [0.947, 6.09, 9.822], [3.87, 7.597, 4.3], [2.544, 6.967, 1.243], [5.016, 5.673, 5.646], [2.231, 6.69, 6.261], [7.559, 0.574, 4.364], [6.312, 4.397, 3.438], [10.134, 4.077, 0.46], [9.434, 10.129, 10.508]], "Ta": [[6.829, 6.244, 6.164], [0.964, 7.177, 0.291], [11.022, 9.55, 5.698], [7.749, 0.059, 6.273], [4.747, 10.609, 7.06], [1.057, 4.107, 8.633], [0.212, 10.11, 9.961], [3.965, 7.351, 6.325], [2.882, 1.413, 10.573], [8.392, 0.456, 9.781], [6.747, 2.846, 7.279], [3.204, 6.486, 3.016], [8.858, 3.663, 10.149], [3.324, 0.809, 2.647], [0.475, 5.863, 5.293], [0.103, 10.265, 2.185], [4.603, 4.339, 9.893]]}}, "structure_relaxed_by_dft": {"cubic_cell_side_angstrom": 11.006, "positions_angstrom": {"Hf": [[0.212, 2.372, 0.899], [0.593, 2.36, 4.298], [1.257, 7.437, 8.025], [1.387, 0.685, 7.438], [9.686, 4.887, 2.4], [5.85, 10.414, 1.263], [6.359, 3.133, 1.706]], "Nb": [[4.782, 3.707, 4.3], [5.029, 8.016, 9.526], [8.656, 1.273, 3.085], [6.715, 7.068, 2.619], [8.594, 7.333, 8.947]], "O": [[5.951, 4.057, 8.481], [5.293, 2.924, 5.901], [4.768, 2.363, 2.97], [9.154, 9.851, 5.742], [9.197, 10.515, 2.382], [4.655, 3.727, 0.605], [1.991, 10.469, 2.493], [7.856, 2.295, 8.925], [1.031, 4.076, 5.188], [10.31, 8.162, 8.966], [0.524, 0.236, 0.377], [1.337, 2.68, 7.427], [4.858, 8.848, 0.108], [10.812, 6.268, 1.407], [2.506, 1.705, 4.113], [0.282, 3.573, 2.623], [1.092, 9.503, 7.32], [7.481, 4.44, 6.341], [6.79, 0.025, 10.527], [9.897, 5.594, 4.29], [0.488, 5.497, 7.352], [4.102, 2.282, 9.466], [2.962, 4.559, 8.969], [10.658, 0.331, 8.65], [1.547, 8.539, 9.866], [10.229, 3.683, 8.829], [1.375, 2.787, 10.225], [4.76, 10.641, 2.96], [7.128, 7.042, 4.497], [6.918, 1.194, 1.818], [2.284, 1.979, 1.345], [8.39, 3.178, 2.412], [1.445, 6.537, 3.759], [9.364, 1.8, 10.861], [8.648, 5.656, 9.652], [0.107, 8.81, 0.839], [6.999, 8.08, 9.553], [6.852, 8.781, 1.993], [5.042, 6.467, 2.127], [3.323, 4.702, 3.557], [3.362, 7.506, 8.252], [3.262, 0.734, 6.82], [10.912, 1.161, 2.592], [7.139, 3.87, 0.018], [0.199, 9.198, 3.825], [5.706, 7.287, 7.295], [3.68, 9.156, 6.144], [0.517, 0.416, 5.61], [8.117, 10.534, 8.05], [4.772, 9.778, 8.637], [4.14, 0.502, 0.678], [6.031, 0.988, 7.282], [6.181, 9.897, 5.916], [10.942, 7.63, 6.151], [9.611, 2.124, 4.452], [8.025, 6.039, 1.882], [2.11, 0.128, 9.369], [8.295, 6.98, 7.172], [8.223, 1.85, 6.477], [4.938, 6.179, 10.05], [0.96, 6.025, 9.736], [3.946, 7.547, 4.273], [2.567, 6.938, 1.198], [5.01, 5.592, 5.642], [2.245, 6.633, 6.231], [7.493, 0.583, 4.327], [6.229, 4.383, 3.413], [10.053, 4.053, 0.473], [9.36, 10.02, 10.465]], "Ta": [[6.833, 6.176, 6.132], [0.973, 7.123, 0.28], [10.951, 9.499, 5.653], [7.675, 0.014, 6.222], [4.683, 10.556, 6.986], [1.051, 4.099, 8.59], [0.21, 10.022, 9.896], [3.975, 7.308, 6.279], [2.898, 1.427, 10.511], [8.356, 0.431, 9.7], [6.765, 2.815, 7.221], [3.207, 6.47, 2.977], [8.784, 3.651, 10.104], [3.309, 0.802, 2.655], [0.483, 5.853, 5.26], [0.076, 10.196, 2.167], [4.628, 4.299, 9.82]]}}, "run_times": ["melt and quench on the learned potential PET-MAD-S 1.6 (with VASP's single points, to correct its pressure), 6 runs (98 atoms): 7,192 to 8,158 s each on 4 vCPUs (AMD EPYC).", "r²SCAN+rVV10 relaxation in VASP, 6 runs (98 atoms): 455 to 1,775 s each on 16 vCPUs (AMD EPYC, Intel Xeon).", "r²SCAN response to a field in VASP, 4 runs (98 atoms): 1,012 to 2,975 s each on 16 vCPUs (AMD EPYC, Intel Xeon).", "r²SCAN+rVV10 force constants in VASP, 4 runs (98 atoms): 983 to 1,577 s each on 16 vCPUs (AMD EPYC).", "r²SCAN+rVV10 elastic constants in VASP, 6 runs (98 atoms): 783 to 1,620 s each on 16 vCPUs (AMD EPYC, Intel Xeon).", "HSE06 levels in VASP, 4 runs (98 atoms): 162 to 428 s each on 16 vCPUs (AMD EPYC, Intel Xeon).", "r²SCAN optical spectrum in VASP, 4 runs (98 atoms): 898 to 1,053 s each on 16 vCPUs (AMD EPYC)."]}